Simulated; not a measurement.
{"formula": "AgIn2AsTe2", "space_group": "I-4m2", "property": "quasiparticle band gap", "method": {"name": "G₀W₀ from HSE06 with the DFT code's correction for the incomplete basis, without phonons or spin–orbit coupling", "program": "The DFT code, with the basis correction from", "known_error": "In our tests on 27 compounds of Ag, G₀W₀ from HSE06 with the basis correction and the self-energy's diagonal alone missed 14 measured band gaps by 0.3 eV on average (by 11% in the median) and by 0.8 at worst, and was too wide in 13 and too narrow in 1. It lay from 0.01 eV above to 1.25 eV above the 13 measured optical gaps, which excitons can lower, and differed from them by 20% in the median. Spin–orbit coupling was included in 1 of those tests."}, "notes": ["Spin–orbit coupling on In and Te can narrow the gap by tenths of an eV or more where their p or d states form a band edge, above all a degenerate one."], "values": {"band_gap_eV": 0.74, "gap_type": "direct", "valence_top_at": "Γ", "conduction_bottom_at": "Γ", "least_direct_gap_eV": 0.74, "numerical_error_eV": 0.25, "quasiparticle_weight_at_valence_top": 0.76, "quasiparticle_weight_at_conduction_bottom": 0.78, "gap_between_the_same_states_in_HSE06_eV": 0.51, "gap_between_the_same_states_with_bare_exchange_eV": 5.0, "band_gap_with_spin_orbit_eV": null}, "structure": {"cell": {"a": 4.424, "c": 19.355}, "sites": [["Ag", "2a", 0, 0, 0], ["In", "4e", 0, 0, 0.326], ["As", "2c", 0, 0.5, 0.25], ["Te", "4f", 0, 0.5, 0.585]], "relaxed_in": "r²SCAN+rVV10", "starting_structure": "a calculated one, made by putting other elements into a structure from the Materials Project or the Crystallography Open Database and relaxing it with the learned potential PET-OMat"}, "ground_state": {"method": "r²SCAN+rVV10", "program": "dft", "energy_above_hull_meV_per_atom": 12, "band_gap_eV": 0.12, "band_gap_with_spin_orbit_eV": 0.0, "magnetic_order": "none"}, "notes_on_the_results": {"notes": ["On 200 k-points, with the screening and the empty bands cut off at 100 eV, G₀W₀'s gap is an unconverged 0.62 eV between the final edge states. Extrapolating the mesh, from 72 and 200 points, changes that by +0.03 eV. The DFT code's own correction for the incomplete basis, taken from two further runs on 72 k-points, one without it and one with it and with the program's own choice of bands and screening cutoff, changes it by +0.09 eV. The numerical error is about ±0.25 eV, mostly from the basis. The basis's share of that error isn't measured for this crystal, but is taken as 40% of the correction, and at least 0.25 eV.", "The compact d levels of Ag converge very slowly with the basis in GW, so where they form a band edge, the gap rests on the DFT code's correction for that basis, and may be off by a few tenths of an eV.", "The gap with spin–orbit coupling isn't given as a value. The coupling leaves r²SCAN with little or no gap. Adding its shifts all the same would leave 0.61 eV, which may be far out.", "As is usual, this G₀W₀ takes only the self-energy's diagonal, and linearises the quasiparticle equation. The weights Z are from the runs without the basis correction.", "The DFT code gives the quasiparticle levels and their correction for the basis, and our own scripts extrapolate them in k-points and interpolate them onto a denser mesh of k-points."]}, "run_times": {"this_property": ["G₀W₀@HSE06 quasiparticle energies with their ground state (6 atoms, 36 k-points, 476 bands, 100 eV screening cutoff): 96 s on 4 vCPUs (AMD EPYC).", "G₀W₀@HSE06 quasiparticle energies with their ground state (6 atoms, 72 k-points, 476 bands, 100 eV screening cutoff): 79 s on 16 vCPUs (Intel Xeon).", "G₀W₀@HSE06 quasiparticle energies with their ground state (6 atoms, 200 k-points, 476 bands, 100 eV screening cutoff): 98 s on 60 vCPUs (AMD EPYC).", "r²SCAN+rVV10 single point with band energies, 2 runs (6 atoms, 147 k-points): 11 s (bands at 26 k-points) and 12 s (bands at 10 k-points) on 4 vCPUs.", "G₀W₀@HSE06 quasiparticle energies without the basis correction, with their ground state (6 atoms, 72 k-points, 476 bands, 100 eV screening cutoff): 3.7 min on 4 vCPUs (Intel Xeon).", "G₀W₀@HSE06 quasiparticle energies with the basis correction, with their ground state (6 atoms, 72 k-points, 290 bands, 100 eV screening cutoff): 2.9 min on 4 vCPUs (Intel Xeon).", "r²SCAN single point, 2 runs (6 atoms): 6 s (75 k-points) and 11 s (243 k-points) on 4 vCPUs (Intel Xeon 6975P-C).", "r²SCAN single point with band energies, 5 runs (6 atoms, 147 k-points): from 6 s (bands at 10 k-points) to 11 s (bands at 65 k-points) on 4 vCPUs, summing to 40 s.", "r²SCAN+SOC single point with band energies (6 atoms, 72 k-points, with a search for the band edges over many further k-points): 2.0 min on 4 vCPUs (Intel Xeon 6975P-C).", "r²SCAN+rVV10 single point with band energies (6 atoms, 147 k-points, bands at 2 k-points): 8 s on 4 vCPUs (AMD EPYC).", "Together these used 2.8 vCPU-hours."]}}